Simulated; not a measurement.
{"fragment": "CF3CHO", "formula": "C2HOF3", "face": "Rh(100)", "about": "Part of a network of reactions for the thermal atomic layer deposition of Rh on itself. The slab was cut from the crystal at rev-vdW-DF2's lattice (a = 3.811 Å), and is 7.6 Å thick, with its lowest 60% of atoms held. In rev-vdW-DF2 its surface energy is 14% above that of the lowest face that was tried, (111). In rev-vdW-DF2's tests of this slab with Cl, CO and an adatom, a finer k-mesh than the energies' moved an energy of adsorption by up to 0.01 eV (0.6%), a wider cell (where the site was the same) by 0.007 eV (0.4%), and more held layers by 0.02 eV (1.1%), where the percentages are of those energies' mean size.", "method": "Plane-wave PAW DFT. rev-vdW-DF2 made the structures and vibrations, from starts that learned potentials proposed, and r²SCAN+rVV10, optB88-vdW and RPBE are single points on those structures. optB88-vdW is close kin to rev-vdW-DF2, so their agreement shows little, and RPBE has no dispersion, so it binds large fragments too weakly. A star marks what is adsorbed. Each fragment is alone in its cell on a clean face, where a film that grows is crowded and rough. Energies are electronic, with no zero-point energy unless they say so. The slab is Rh80, with its lowest 48 atoms held, in a cell of 1.16 nm² by 25 Å, with a dipole correction. Its k-mesh is 2×2 shifted for structures and 3×3 for energies, which are extrapolated from a Gaussian smearing of 0.2 eV. Each energy had a search for lower electronic states. rev-vdW-DF2's also tested for a magnet, and the other methods have spin only where it found one. Free molecules and solids were relaxed in rev-vdW-DF2 too, in cells and meshes of their own, and each method has one cutoff for them and the slab. Atoms count as bonded within 1.22 times the sum of their covalent radii plus 0.1 Å, and hollows of different stacking aren't told apart. Wavenumbers are with the slab held still, so by the reduced mass the stretch of a bond to one of its atoms is too low, by up to about half where that atom is much the lighter.", "search": "The learned potential PET-MAD relaxed 112 starts, which were made by docking it at random sites. It then tried 96 changes to the lowest. Another learned potential relaxed 144 more starts. DFT relaxed 4 of the proposed structures.", "known_errors": ["Against 9 binding energies of H, O and small molecules on Ru, Rh and Ir, derived from measurements, the mean absolute error was 0.33 eV (29% of the mean size) in rev-vdW-DF2, 0.49 (43%) in r²SCAN+rVV10, 0.33 (29%) in optB88-vdW and 0.29 (25%) in RPBE. In rev-vdW-DF2, all of them were too strong. RPBE's error is mostly that of NH₃ and two alkanes, which it binds too weakly or not at all. In rev-vdW-DF2, 7 differences between them of over 0.2 eV (0.61 on average) were 25% off, and 100% had the right sign. So rev-vdW-DF2 missed our pass mark (0.2 eV and 25%, with differences under 50% off and 85% right in sign). Trends between faces are barely tested. No measured case had a halogen, a precursor or a large ligand, or was on Mo or a compound.", "A random 75 early fragments were searched again, about three times as hard and from another seed. In rev-vdW-DF2 that found a state over 0.1 eV lower (3% of a mean formation energy) in 6 of them, by at most 0.8 eV. The larger ones among them had had about 50 to 65 starts on PET-MAD, where later ones have 112."], "first_starts_that_became_something_else_on_PET-MAD": {"CF3CO* + H*": 3}, "adsorption_energy_eV": {"reaction": "CF3CHO(g) → CF3CHO*", "rev-vdW-DF2": -1.52, "r²SCAN+rVV10": -1.93, "optB88-vdW": -1.51, "RPBE": -0.41, "range": "1.52 eV, 113% of their mean size (0.42 eV without RPBE)", "signs": "agree"}, "formation_energy_eV": {"reaction": "H2O(g) + 2 CH4(g) + 3 HF(g) → CF3CHO* + 6 H2(g)", "rev-vdW-DF2": 3.28, "r²SCAN+rVV10": 3.24, "optB88-vdW": 3.16, "RPBE": 4.91, "range": "1.75 eV, 48% of their mean size (0.12 eV without RPBE)", "signs": "agree"}, "desorption": {"about": "Whole, by detailed balance with an ideal gas, assuming that every collision sticks with no barrier, on 15 sites a nm². It may react sooner. The adsorbate's atoms vibrate harmonically on a rigid slab, with imaginary modes and those under 50 cm⁻¹ raised to that, which understates the entropy of what is loosely bound.", "°C": [200, 300, 400], "rev-vdW-DF2_zero_point_change_on_adsorbing_eV": -0.01, "free_energy_of_adsorption_at_10_Pa_eV": {"rev-vdW-DF2": [-0.15, 0.14, 0.42], "r²SCAN+rVV10": [-0.57, -0.28, 0.0], "optB88-vdW": [-0.15, 0.14, 0.42]}, "log10_rate_constant_per_s": {"rev-vdW-DF2": [2.3, 5.1, 7.0], "r²SCAN+rVV10": [-2.1, 1.4, 3.8], "optB88-vdW": [2.4, 5.1, 7.0], "range": [4.5, 3.7, 3.2]}, "unbound_at_this_structure_or_too_weakly_bound_for_a_rate_in": ["RPBE"]}, "in_rev-vdW-DF2": {"bonded": "O to 2 Rh; C to 2 Rh; H to 1 Rh", "bonds_to_the_slab_Å": {"O1–Rh(s)": [2.1, 2.13], "C2–Rh(s)": [2.11, 2.4], "H3–Rh(s)": [1.88]}, "own_bonds_Å": {"O1–C2": 1.39, "C2–H3": 1.18, "C2–C4": 1.54, "C4–F5": 1.35, "C4–F6": 1.35, "C4–F7": 1.36}, "bader_charge_e": -0.66, "bader_charges_e": {"O1": -0.93, "C2": 0.39, "H3": 0.01, "C4": 1.76, "F5": -0.64, "F6": -0.63, "F7": -0.61}, "work_function_eV": {"clean": 5.37, "with_it": 5.64}, "d_band_centre_of_the_bonded_atoms_when_clean_eV": -1.69, "largest_move_of_a_slab_atom_Å": 0.09, "wavenumbers_cm-1": "36 48 63 133 187 227 319 375 455 470 540 576 660 812 955 1031 1058 1097 1152 1354 2124", "poses_and_their_eV_above_it_on_the_structures_mesh": [["O to 2 Rh; C to 2 Rh; H to 1 Rh", 0.0], ["O to 1 Rh; C to 1 Rh", 0.21], ["O to 2 Rh; C to 1 Rh", 0.22]], "structure_Å": "O1 0.00 0.00 1.55; C2 0.13 1.38 1.66; H3 -0.93 1.86 1.82; C4 0.82 1.75 2.99; F5 0.91 3.09 3.12; F6 2.06 1.23 3.08; F7 0.11 1.28 4.04; Rh(s) -1.42 -0.54 0.06; Rh(s) 1.37 -0.54 0.06; Rh(s) -1.43 2.23 0.05; Rh(s) 1.28 2.15 0.06"}, "run_times": ["a search for a fragment's poses with the learned potential PET-MAD (87 atoms): 610 s on 16 vCPUs (AMD EPYC).", "relaxations with a learned potential, and not DFT (87 atoms): 10 s on one shared H100.", "rev-vdW-DF2 relaxation of a slab, 5 runs (80 to 87 atoms): 67 to 176 s each on 16 vCPUs (AMD EPYC, Intel Xeon).", "rev-vdW-DF2 single point on a slab, with a search for lower electronic states, 3 runs (80 to 87 atoms): 36 to 509 s each on 16 vCPUs (AMD EPYC).", "r²SCAN+rVV10 single point on a slab, with a search for lower electronic states, 2 runs (80 to 87 atoms): 157 to 486 s each on 16 vCPUs (AMD EPYC, Intel Xeon).", "optB88-vdW single point on a slab, with a search for lower electronic states, 2 runs (80 to 87 atoms): 69 to 129 s each on 16 vCPUs (AMD EPYC, Intel Xeon).", "RPBE single point on a slab, with a search for lower electronic states, 2 runs (80 to 87 atoms): 44 to 153 s each on 16 vCPUs (AMD EPYC, Intel Xeon).", "rev-vdW-DF2 force constants of an adsorbate by finite differences in the DFT code, 2 runs (87 atoms): 799 to 843 s each on 16 vCPUs (Intel Xeon)."]}